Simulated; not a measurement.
{"formula": "AgAu5Al2", "space_group": "Immm", "property": "Mössbauer parameters", "of": {"nucleus": "197Au"}, "method": {"name": "r²SCAN", "program": "dft", "known_error": "Those of linear gold(I) were 11 to 38% too small, and those of square-planar gold(III) up to 1.9 mm/s off, most of all where the measured one is near zero."}, "notes": ["Spin–orbit coupling is left out, which can move the gradients at and beside Au. In our tests it moved some heavy elements' by next to nothing, and Bi's in Bi₂Se₃ by over half.", "Where the asymmetry is near 1, the signs and Vzz's axis say little."], "caution": "Some of these results are doubtful; see the notes after them.", "values": {"sites": {"Au1": {"isomer_shift_mm_per_s": null, "quadrupole_splitting_mm_per_s": 0.23, "Vzz_1e21_V_per_m2": 1.97, "asymmetry": 0.9, "Vzz_axis": "along a"}, "Au2": {"isomer_shift_mm_per_s": null, "quadrupole_splitting_mm_per_s": -0.74, "Vzz_1e21_V_per_m2": -6.91, "asymmetry": 0.16, "Vzz_axis": "at 42° to its shortest bond (to Al)"}}}, "structure": {"cell": {"a": 3.088, "b": 8.247, "c": 10.796}, "sites": [["Ag", "2a", 0, 0, 0], ["Au", "2d", 0.5, 0, 0.5], ["Au", "8l", 0, 0.2401, 0.3667], ["Al", "4j", 0.5, 0, 0.2567]], "relaxed_in": "r²SCAN", "starting_structure": "a calculated one from the Alexandria database"}, "ground_state": {"method": "r²SCAN", "program": "dft", "energy_above_hull_meV_per_atom": 96, "magnetic_order": "none"}, "notes_on_the_results": {"notes": ["The parameters are for atoms at rest. Velocities are for the γ ray of 77.3 keV. The splitting has the sign of eQVzz, for the ground level's tabulated quadrupole moment Q of +547 mb (Stone, IAEA, INDC(NDS)-0833, 2021). A site's number counts its element's sites in the structure's order.", "At Au1 the isomer shift comes out as +0.35 mm/s.", "At Au1, a coarser mesh of k-points changes the quadrupole splitting by 0.02 mm/s.", "At Au2 the isomer shift comes out as +1.10 mm/s.", "By Löwdin's projections in the DFT code, Au1's d orbitals hold 9.71 electrons, and dxy + dx²−y² − (dxz + dyz)/2 − dz² is −0.04, with z along the axis of Vzz; Au2's d orbitals hold 9.69 electrons, and dxy + dx²−y² − (dxz + dyz)/2 − dz² is +0.01, with z along the axis of Vzz. These counts move charge from anions to cations, so they compare only between sites with like neighbours, and to about 0.03 electron. A positive imbalance makes Vzz more positive, but uneven p orbitals, which aren't counted, often outweigh it.", "The isomer shift is against a source in Pt, from the density at the nucleus by a straight line that is fitted to the measured shifts of 12 sites. It misses those by nearly a fifth of their range, so the shift isn't given as a value."]}, "run_times": {"this_property": ["r²SCAN single point with electric field gradients (8 atoms, 3,000 k-points): 2.2 min on 4 vCPUs (Intel Xeon).", "r²SCAN single point with electric field gradients on a coarser k-mesh as a check (8 atoms, 1,500 k-points): 80 s on 4 vCPUs (Intel Xeon).", "r²SCAN single point (8 atoms, 768 k-points): 32 s on 4 vCPUs (Intel Xeon).", "Together these used 16 vCPU-minutes."]}}